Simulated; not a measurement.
{"formula": "LiSr3MoO6", "space_group": "C2/c", "property": "orbital make-up of the electronic states", "method": {"name": "r²SCAN+U (U = 2.7 eV on Mo), with Löwdin's projections of the states", "program": "our DFT code", "known_error": "In our tests on eleven compounds of Cr to Ni, VASP's U, which acts on other orbitals than our DFT code's, gave the d states 1 to 9 points more of the valence edge, in one made the lowest empty state another band's, and moved the d states' centre up by up to 0.4 eV and the anion's p down by up to 0.6 in the five where those were compared, while another choice of orbitals often changes a share by 10 to 60% of itself."}, "notes": ["Our DFT code projects the states on free atoms' orbitals, made orthogonal by Löwdin's method, and our own script averages over energy, so counts and shares are approximate.", "A shell's centre is the mean energy of the middle 80% of its filled states, over all its element's atoms, and its marks are the means around their 10% and 90% points. Its count includes its share of the bonds, so a formally empty shell has one too.", "What a shell has below the lowest energy that is counted, as in the 2s bands of N, O and F, is left out, so its count can be short.", "Energies are from the valence-band top, and states are counted down to −12 eV. A shell may have gaps between its marks, so its centre is a mean and needn't be a level. Weight in a distant band can pull a mark far out, and the centre too.", "The U lowers the filled states of the shell that it acts on and raises the empty ones, so these figures depend on its size.", "The shares of the highest filled and the lowest empty state are means over any states that are degenerate with them. Those within 0.3 eV can differ, since a flatter band nearby can outweigh that state.", "The rest of the states lies in shells that aren't named, such as most elements' outer s, or in no orbital, as between the atoms. Most metals' empty p shells aren't projected on, so their neighbours' counts and shares take in part of that weight.", "The empty d shell of Sr is projected on for the shares, and not for the counts.", "The d shell of Sr is wide enough to take in part of the neighbours' states, so its weight in the filled states can be too high.", "The remaining notes are on the crystal's structure and ground state.", "The gap in r²SCAN+U may be too narrow, but a U on Mo or W can also open a gap in a crystal that is really a metal.", "r²SCAN+U can choose the wrong magnetic order, or give one to a crystal that really has none.", "A U can give moments to a compound with one d electron that really has none, as it does the metal SrVO₃, and VO₂, whose ions really pair.", "With a U, an order of the d orbitals can distort a crystal far more than it really does."], "caution": "The crystal's structure or ground state is in some doubt; see the notes after the results.", "values": {"filled_shells": {"Mo 4d": {"electrons_per_atom": 3.5, "centre_eV": -4.89, "lower_mark_eV": -5.8, "upper_mark_eV": -1.1}, "O 2p": {"electrons_per_atom": 5.2, "centre_eV": -3.27, "lower_mark_eV": -5.3, "upper_mark_eV": -2.0}}, "shares_within_0.3_eV_of_the_valence_band_top_percent": {"Mo 4d": 46, "O 2p": 43, "Sr 4d": 6, "the rest": 5}, "shares_within_0.3_eV_of_the_conduction_band_bottom_percent": {"Mo 4d": 61, "O 2p": 22, "Sr 4d": 12, "the rest": 5}, "shares_of_the_highest_filled_state_percent": {"Mo 4d": 46, "O 2p": 45, "Sr 4d": 4, "the rest": 5}, "shares_of_the_lowest_empty_state_percent": {"Mo 4d": 59, "O 2p": 18, "Sr 4d": 18, "the rest": 5}, "other_spins_edge_below_the_valence_band_top_eV": 1.6, "other_spins_edge_above_the_conduction_band_bottom_eV": 0.5, "top_and_bottom_have_opposite_spins": false}, "structure": {"cell": {"a": 9.443, "b": 9.795, "c": 6.598, "beta": 93.95}, "sites": [["Li", "4e", 0, 0.7389, 0.25], ["Sr", "4e", 0, 0.3945, 0.25], ["Sr", "8f", 0.1748, 0.0699, 0.3941], ["Mo", "4c", 0.25, 0.25, 0], ["O", "8f", 0.0654, 0.1526, 0.0398], ["O", "8f", 0.1363, 0.4164, 0.9124], ["O", "8f", 0.2388, 0.1889, 0.7237]], "relaxed_in": "r²SCAN+U (U = 2.7 eV on Mo)", "starting_structure": "a guess, made by putting other elements into another crystal's structure, and relaxing or resizing it with learned potentials"}, "ground_state": {"method": "r²SCAN+U", "program": "our DFT code", "energy_above_hull_meV_per_atom": 0, "magnetic_order": "ferromagnetic"}, "notes_on_the_results": {"notes": ["The remaining notes are on the crystal's structure and ground state.", "The crystal's relaxation began in space group R-3c with 22 atoms in the primitive cell, and didn't keep that symmetry.", "The electrons with a U may settle in several states, and this is the lowest that a search found in this cell."]}, "run_times": {"this_property": ["Our DFT code, r²SCAN+U single point with density of states, 2 runs (22 atoms, 4×4×4 k-mesh, 576-point k-mesh for the density of states, spin-polarised): 1.8 to 1.9 min each on 16 vCPUs (Intel Xeon).", "Of these, the runs added for the analysis of the shells (methods run: r²SCAN+U) used 30 vCPU-minutes.", "Of these, the runs added for the analysis of the band edges (methods run: r²SCAN+U) used 29 vCPU-minutes.", "A calculation may also rest on runs that weren't added for it."]}}